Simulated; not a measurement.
{"formula": "SrGa2Te4", "space_group": "I422", "property": "Raman spectrum", "method": {"name": "harmonic modes at Γ, from force constants by displacements in r²SCAN+rVV10, and Born charges and Raman tensors by perturbation theory in r²SCAN, with Placzek's formula for a powder's areas at 532 nm and 300 K, off resonance", "program": "The DFT code, with our own scripts for the modes, their symmetries and their areas", "known_error": "In our tests on 40 insulators, half of 110 measured Raman lines were met within 1.4%, and nine in ten within 7%; the line of largest area was the one that is measured strongest in 8 of 10 crystals (whose spectra we took from memory), and no efficiency was set against a measured one."}, "notes": ["Strongest means of largest area. Widths aren't calculated, and a narrow line may stand taller.", "Only a few kinds of bond are examined in naming a mode's motion, so it may also stretch others.", "Polar modes are given at their transverse frequencies, with only the Raman area that is scattered within about 15 cm⁻¹ of those. Their longitudinal and oblique waves scatter at other frequencies, and are left out of the lines, the total and the shares.", "Stability away from Γ wasn't calculated.", "The values leave out spin–orbit coupling.", "The remaining notes are on the crystal's structure and ground state.", "Without spin–orbit coupling, a narrow gap in r²SCAN+rVV10 of a compound of Sb, Te, Hg or Tl can be too wide as well as too narrow.", "With spin–orbit coupling a gap in r²SCAN+rVV10 is usually too narrow, so it needn't be nearer the real one than the gap without."], "caution": "Some of these results are doubtful; see the notes after them.", "values": {"lines_allowed_by_symmetry": 10, "strongest_line_cm-1": 141, "strongest_line_percent_of_area": 50, "strongest_line_efficiency_1e-9_per_cm_per_sr": 25000, "total_efficiency_1e-9_per_cm_per_sr": 50000, "lines": [{"frequency_cm-1": 67, "symmetry": "E", "area_percent_of_strongest": 47, "kinetic_energy_and_motion": "Te 67%, Ga 33%"}, {"frequency_cm-1": 72, "symmetry": "E", "area_percent_of_strongest": 10, "kinetic_energy_and_motion": "Te 52%, Sr 36%"}, {"frequency_cm-1": 80, "symmetry": "B1", "area_percent_of_strongest": "<1", "kinetic_energy_and_motion": "Te 100%"}, {"frequency_cm-1": 108, "symmetry": "B2", "area_percent_of_strongest": 6, "kinetic_energy_and_motion": "Te 76%, Ga 24%"}, {"frequency_cm-1": 116, "symmetry": "E", "area_percent_of_strongest": 2, "kinetic_energy_and_motion": "Sr 51%, Te 43%"}, {"frequency_cm-1": 119, "symmetry": "B1", "area_percent_of_strongest": "<1", "kinetic_energy_and_motion": "Te 100%"}, {"frequency_cm-1": 141, "symmetry": "A1", "area_percent_of_strongest": 100, "kinetic_energy_and_motion": "Te 100%"}, {"frequency_cm-1": 175, "symmetry": "E", "area_percent_of_strongest": 28, "kinetic_energy_and_motion": "Ga 63%, Te 36%; stretches Ga–Te"}, {"frequency_cm-1": 205, "symmetry": "E", "area_percent_of_strongest": "<1", "kinetic_energy_and_motion": "Ga 67%, Te 32%; stretches Ga–Te"}, {"frequency_cm-1": 236, "symmetry": "B2", "area_percent_of_strongest": 7, "kinetic_energy_and_motion": "Ga 76%, Te 24%; stretches Ga–Te"}], "optical_modes_by_where_symmetry_allows_them": {"Raman": "A1 + 2B1 + 2B2", "infrared": "3A2", "Raman and infrared": "5E"}, "mean_electronic_permittivity": 8.39}, "structure": {"cell": {"a": 8.256, "c": 6.685}, "sites": [["Sr", "2a", 0, 0, 0], ["Ga", "4c", 0, 0.5, 0], ["Te", "8j", 0.1747, 0.6747, 0.25]], "relaxed_in": "r²SCAN+rVV10", "starting_structure": "a calculated one from the Materials Project"}, "ground_state": {"method": "r²SCAN+rVV10", "program": "dft", "energy_above_hull_meV_per_atom": 11, "magnetic_order": "none"}, "notes_on_the_results": {"notes": ["In the vibration at 141 cm⁻¹, with the largest move of an atom taken as 0.1 Å, the first-order changes of length include +0.08 Å for Ga–Te (2.64 Å long) and −0.03 Å for Sr–Te (3.48 Å long).", "With a least direct gap of only 0.84 eV in r²SCAN+rVV10, the Raman strengths are rough, and in our test a gap of 1.2 eV gave ZnO the wrong strongest line. They grow fast as a gap narrows, so any error in the gap shows in them, and a laser of 2.33 eV that is near the real gap, or above it, gives other strengths, by resonance.", "The remaining notes are on the crystal's structure and ground state.", "The crystal lies 11 meV per atom above another structure of this formula, a measured one (COD 1536651) in space group Cccm."]}, "run_times": {"this_property": ["r²SCAN+rVV10 finite-difference Γ-point phonons with their ground state (7 atoms, 96 k-points): 58 s on 16 vCPUs (Intel Xeon).", "r²SCAN DFPT permittivity and Born charges with their ground state (7 atoms, 96 k-points, 7×7×7 k-mesh for the density and further k-points of its own for the field's response): 67 s on 16 vCPUs (Intel Xeon).", "r²SCAN DFPT Raman tensors and χ⁽²⁾ with their ground state (7 atoms, 4×4×4 k-mesh, 7×7×7 k-mesh for the density and further k-points of its own for the field's response): 9.1 min on 16 vCPUs (Intel Xeon).", "Together these used 3.0 vCPU-hours."]}}